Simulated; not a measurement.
{"formula": "PtZnAl", "space_group": "Cmcm", "property": "orbital make-up of the electronic states", "method": {"name": "r²SCAN, with Löwdin's projections of the states", "program": "our DFT code", "known_error": "In our tests on 61 crystals, our DFT code and VASP agreed within 0.05 eV on a centre and 1 point on a share nine times in ten, but another choice of orbitals often changes a share by 10 to 60% of itself, and typically moves a centre by 0.1 eV, or by 0.3 for an early metal's d and 0.7 for a metal's p."}, "notes": ["Our DFT code projects the states on free atoms' orbitals, made orthogonal by Löwdin's method, and our own script averages over energy, so counts and shares are approximate.", "A shell's centre is the mean energy of the middle 80% of its filled states, over all its element's atoms, and its marks are the means around their 10% and 90% points. Its count includes its share of the bonds, so a formally empty shell has one too.", "In our tests against measurement (in arXiv:1505.05245 and arXiv:2007.11150), r²SCAN put the d states of Zn and Cd 1.6 to 3.2 eV too high.", "Energies are from the Fermi level, and states are counted down to −12 eV, or −17 for Zn 3d and Al 3p. A shell may have gaps between its marks, so its centre is a mean and needn't be a level. Weight in a distant band can pull a mark far out, and the centre too.", "Densities of states are of both spins, and are converged to about 5%, except beside narrow peaks and in dips. Those at the Fermi level are averaged over about 0.1 eV, so beside a steep edge they take in its tail.", "These states are calculated without spin–orbit coupling, which would split Pt 5d."], "caution": "Some of these results are doubtful; see the notes after them.", "values": {"filled_shells": {"Pt 5d": {"electrons_per_atom": 9.2, "centre_eV": -3.99, "lower_mark_eV": -6.2, "upper_mark_eV": -2.2}, "Zn 3d": {"electrons_per_atom": 10.0, "centre_eV": -7.84, "lower_mark_eV": -8.4, "upper_mark_eV": -6.8}, "Al 3p": {"electrons_per_atom": 2.5, "centre_eV": -4.17, "lower_mark_eV": -8.4, "upper_mark_eV": -0.7}}, "states_at_the_fermi_level_per_eV_per_atom": 0.28, "mean_states_per_eV_per_atom_in_ranges_from_the_fermi_level": {"−1.5 to 0 eV": 0.35, "−0.3 to 0 eV": 0.32, "0 to 0.3 eV": 0.26, "0 to 1.5 eV": 0.18}, "shares_at_the_fermi_level_percent": {"Al 3p": 36, "Pt 5d": 19, "Zn 3d": 1, "the rest": 44}, "states_at_the_fermi_level_per_eV_per_atom_of_its_element": {"Pt 5d": 0.16, "Zn 3d": 0.011, "Al 3p": 0.3}}, "structure": {"cell": {"a": 4.167, "b": 8.452, "c": 5.072}, "sites": [["Pt", "4c", 0, 0.3893, 0.25], ["Zn", "4a", 0, 0, 0], ["Al", "4c", 0, 0.7027, 0.25]], "relaxed_in": "r²SCAN", "starting_structure": "a calculated one from the Alexandria database"}, "ground_state": {"method": "r²SCAN", "program": "our DFT code", "energy_above_hull_meV_per_atom": 111, "magnetic_order": "none"}, "notes_on_the_results": {"notes": ["Within 1.5 eV of the Fermi level the density of states, per eV and atom and averaged over about 0.1 eV, is highest (0.38) at −1.45 eV. Within 1.5 eV of the Fermi level it is lowest (0.098) at the upper end of that range.", "The rest of the states lies in shells that aren't named, such as most elements' outer s, or in no orbital, as between the atoms. At the Fermi level it is so large that the named shells are a poor description. Most metals' empty p shells aren't projected on, so their neighbours' counts and shares take in part of that weight."]}, "run_times": {"this_property": ["Our DFT code, r²SCAN single point with density of states (6 atoms, 700 k-points, 4,212-point k-mesh for the density of states): 23 s on 16 vCPUs (Intel Xeon)."]}}